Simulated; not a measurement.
{"formula": "Cs3Li2SnI9", "space_group": "P-3m1", "property": "Bader charges", "method": {"name": "r²SCAN+rVV10, with Bader's analysis of the density", "program": "our DFT code", "known_error": "In our tests on over 100 crystals, our DFT code's and VASP's mean charges of an element differed by 0.01 e in the median, and by about 0.3 e at most, in perchlorates, where our DFT code's match a calculation with all the electrons."}, "notes": ["Sites are numbered by element in the order of the structure's list, and are given only where an element's atoms differ by 0.05 e or more.", "A Bader charge is not an oxidation state: in a salt it's usually smaller, and in an alloy it also counts how the atoms share the space.", "Our own script averages the atoms' charges, and gives any maximum of the density on a bond between two like atoms of a non-metal or metalloid to those atoms.", "The values leave out spin–orbit coupling.", "The remaining notes are on the crystal's structure and ground state.", "The ground state's two gaps alone don't show whether spin–orbit coupling has inverted the bands."], "caution": "The crystal's structure or ground state is in some doubt; see the notes after the results.", "values": {"mean_charges_e": {"Cs": 0.85, "Li": 0.9, "Sn": 1.33, "I": -0.63}, "charges_of_unlike_sites_e": {"I1": -0.84, "I2": -0.53}, "mean_basin_volumes_Å3": {"Cs": 41.9, "Li": 4.1, "Sn": 17.9, "I": 51.6}}, "structure": {"cell": {"a": 8.36, "c": 10.184}, "sites": [["Cs", "1a", 0, 0, 0], ["Cs", "2d", "1/3", "2/3", 0.318], ["Li", "2d", "1/3", "2/3", 0.8934], ["Sn", "1b", 0, 0, 0.5], ["I", "3e", 0.5, 0, 0], ["I", "6i", 0.1626, 0.8374, 0.6624]], "relaxed_in": "r²SCAN+rVV10", "starting_structure": "a calculated one from the Alexandria database"}, "ground_state": {"method": "r²SCAN+rVV10", "program": "our DFT code", "energy_above_hull_meV_per_atom": 41, "magnetic_order": "none"}, "notes_on_the_results": {"notes": ["The remaining notes are on the crystal's structure and ground state.", "In r²SCAN+rVV10, a gap as narrow as this crystal's is often half the real one, or less."]}, "run_times": {"this_property": ["Our DFT code, r²SCAN+rVV10 single point with Bader charges (15 atoms, 100 k-points): 12 s on 16 vCPUs (AMD EPYC)."]}}